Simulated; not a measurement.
{"formula": "Ba2Au4Ge3As", "space_group": "P-4m2", "property": "optical response and colour of a metal", "method": {"name": "r²SCAN", "program": "dft", "known_error": "In our tests on 21 metals, its reflectance near 633 nm missed the measured one by 4 percentage points in the median, but by 19 to 28 in copper, TiN and AuAl₂, and in an earlier test by 38 in VN."}, "notes": ["The spectrum is that of independent particles, without local fields or spin–orbit coupling. The free electrons' damping isn't calculated, but taken as 0.1 eV. The transitions between bands are smeared by 0.1 eV, and their lifetimes, which would smooth peaks and dips, are left out.", "A reflectance is a flat surface's at normal incidence, and the colour is that of its mirror reflection in daylight. They and ε are means over polarisations. The film is free-standing and has that mean ε, and the sunlight is AM1.5G. The sphere is far smaller than the wavelength, and a value for a range is a mean over photon energy.", "r²SCAN puts the filled d bands of Au too high, so any transitions from them begin too low, in a true metal by some tenths of an eV.", "The lowest plasmon is taken as the first energy at which ε₁ rises through zero with an ε₂ under 2, or under 5 if that zero is sharp. The strongest peak of energy loss can lie far higher. Over 8 eV ε₁ often grazes zero, so the plasmon can be many eV wide, and another zero could have counted. Its energy hasn't been tested against measurement."], "values": {"unscreened_plasma_energy_of_free_electrons_eV": 4.02, "least_unscreened_plasma_energy_over_polarisations_eV": 2.26, "polarisation_of_plasmon_and_onset": "across c", "lowest_plasmon_eV": 11.56, "interband_onset_eV": null, "reflectance_percent": {"450 nm": 48, "550 nm": 46, "633 nm": 51, "650 nm": 53}, "permittivity_at_633_nm": {"ε1": -3.1, "ε2": 12}, "interband_ε2": {"0.5 eV": 73, "0.75 eV": 50, "1 eV": 33, "1.25 eV": 18, "1.5 eV": 16, "2 eV": 12, "3 eV": 11, "5 eV": 7.2}, "plasmonic_quality_−ε1/ε2_at_633_nm": 0.26, "colour_CIELAB": {"L*": 74, "a*": 2, "b*": 0, "C*": 2}, "sunlight_absorbed_by_an_opaque_piece_percent": 41, "daylight_through_a_10_nm_film_percent": 35, "width_of_hyperbolic_range_eV": 0.0, "absorption_of_a_small_sphere_in_water_um2_per_um3": {"400 to 700 nm": 21, "700 to 1350 nm": 6.8}, "mean_interband_ε2_from_800_to_2500_nm": 35}, "structure": {"cell": {"a": 4.676, "c": 10.477}, "sites": [["Ba", "2g", 0, 0.5, 0.2505], ["Au", "1a", 0, 0, 0], ["Au", "1b", 0.5, 0.5, 0], ["Au", "2g", 0, 0.5, 0.6249], ["Ge", "1c", 0.5, 0.5, 0.5], ["Ge", "2g", 0, 0.5, 0.875], ["As", "1d", 0, 0, 0.5]], "relaxed_in": "r²SCAN", "starting_structure": "a calculated one from the Alexandria database"}, "ground_state": {"method": "r²SCAN", "program": "dft", "energy_above_hull_meV_per_atom": 71, "magnetic_order": "none"}, "notes_on_the_results": {"notes": ["The free electrons' plasma energy is 4.02 eV (4.7 across c and 2.3 along c). The plasmon is given for light polarised across c, where the crystal conducts best. That polarisation's ε₁ first rises through zero at 4.33 eV, but with an ε₂ of 6.2 that is too damped to count as a plasmon. The lowest zero that is sharp, or has little loss, is the plasmon at 11.56 eV.", "Up to 8 eV, the mean ε₂ of the transitions between bands has a local peak of 7.7 at 5.2 eV. For light polarised across c, the ε₂ of the transitions between bands is already over 1 at 0.3 eV, the lowest energy that is looked at, so no onset is given. A clear window, in which it stays under 1 just above the plasmon, is looked for only where the plasmon lies under 5 eV.", "At 633 nm, by axis, ε is −4.7 + 13i across c and 0.03 + 11i along c. Depending on the polarisation, it reflects 55% across c and 44% along c, a contrast of 12 points by the unrounded values.", "The absorption of a small sphere of it in water has no strong, clear peak between 0.5 and 5 eV, but rises to 53 μm² per μm³ by 5 eV. The sphere's plasmon needs ε₁ near −3.5 and a small ε₂.", "From 1.96 eV to 3.34 eV, ε₁ is negative for one polarisation and positive for another, and that is the widest of several such stretches. But to count as hyperbolic it has to be larger in size than ε₂ in both, and no such range is 0.05 eV wide. Within that stretch it comes nearest at 2.78 eV, where ε is −3.5 + 12i across c and 3.3 + 11i along c."]}, "run_times": {"this_property": ["r²SCAN single point with independent-particle optics (10 atoms, 294 k-points, 147-point k-mesh for the optics, 153 bands, k·p interpolation between the k-points): 2.5 min on 4 vCPUs (Intel Xeon)."]}}